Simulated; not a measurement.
{"formula": "CH5B9Br5Cs", "space_group": "P4/nmm", "property": "electronic permittivity and Born charges", "method": {"name": "HSE06 perturbation theory, with the ions held, on the structure from r²SCAN+rVV10", "program": "dft", "known_error": "In our tests of HSE06 on 19 crystals without moments, the electronic permittivity was typically 2% from the measured one, and at worst 35% too low."}, "notes": ["The indices and the reflectance, at normal incidence, hold well below the gap and above the vibrations, and the polarisability is by Clausius and Mossotti's relation. A single permittivity is a mean over directions, and the single index and the reflectance follow from the mean electronic permittivity. The principal indices are listed lowest first, and the birefringence is their spread.", "Tensors have x along a and y in the plane of a and b, and a Born tensor is that of the atom at its site's listed position, with a row for each direction of the field. An element's sites are numbered in the structure's order.", "The structure's stability wasn't tested in HSE06.", "The remaining notes are on the crystal's structure and ground state.", "The gap in r²SCAN+rVV10 is typically 20 to 30% too narrow, by our tests."], "caution": "Some of these results are doubtful; see the notes after them.", "values": {"electronic_permittivity": 2.93, "refractive_index": 1.71, "principal_refractive_indices": [1.709, 1.709, 1.717], "birefringence": 0.008, "reflectance_below_the_gap": 0.069, "electronic_polarisability_Å3_per_formula_unit": 34.1, "electronic_permittivity_tensor": [[2.92, 0, 0], [0, 2.92, 0], [0, 0, 2.95]], "born_charges_e": [{"site": "Cs", "mean": 1.31, "tensor": [[1.33, 0, 0], [0, 1.33, 0], [0, 0, 1.28]]}, {"site": "B1", "mean": 0.3, "tensor": [[-0.26, 0, 0], [0, -0.26, 0], [0, 0, 1.43]]}, {"site": "B2", "mean": 0.16, "tensor": [[-0.04, 0, 0], [0, 0.24, -0.27], [0, -0.24, 0.27]]}, {"site": "B3", "mean": 0.32, "tensor": [[0.52, 0.8, 0.44], [0.8, 0.52, 0.44], [0.29, 0.29, -0.09]]}, {"site": "C", "mean": -0.4, "tensor": [[-0.32, 0, 0], [0, -0.32, 0], [0, 0, -0.56]]}, {"site": "H1", "mean": 0.19, "tensor": [[0.24, 0, 0], [0, 0.24, 0], [0, 0, 0.09]]}, {"site": "H2", "mean": -0.13, "tensor": [[-0.06, 0, 0], [0, -0.21, -0.11], [0, -0.09, -0.13]]}, {"site": "Br1", "mean": -0.54, "tensor": [[-0.26, 0, 0], [0, -0.26, 0], [0, 0, -1.1]]}, {"site": "Br2", "mean": -0.56, "tensor": [[-0.67, -0.35, -0.24], [-0.35, -0.67, -0.24], [-0.17, -0.17, -0.33]]}]}, "structure": {"origin_choice": 2, "cell": {"a": 8.376, "c": 10.393}, "sites": [["Cs", "2a", 0.75, 0.25, 0], ["B", "2c", 0.25, 0.25, 0.1943], ["B", "8i", 0.25, 0.0943, 0.4428], ["B", "8j", 0.1407, 0.1407, 0.2979], ["C", "2c", 0.25, 0.25, 0.5313], ["H", "2c", 0.25, 0.25, 0.6348], ["H", "8i", 0.25, 0.5356, 0.4875], ["Br", "2c", 0.25, 0.25, 0.0078], ["Br", "8j", 0.0134, 0.0134, 0.773]], "relaxed_in": "r²SCAN+rVV10", "starting_structure": "a measured one from the Crystallography Open Database"}, "ground_state": {"method": "r²SCAN+rVV10", "program": "dft", "energy_above_hull_meV_per_atom": 52, "magnetic_order": "none"}, "notes_on_the_results": {"notes": ["Those differ slightly, which adds to the error of any difference between the runs, and can by itself fail a check.", "The field's k-mesh was a little too coarse. So HSE06's response is corrected by two thirds of the change that r²SCAN shows from that mesh to a converged one, since HSE06's electronic permittivity changed by about that share in our tests. Uncorrected, the mean electronic permittivity is 2.91."]}, "run_times": {"this_property": ["HSE06 single point (42 atoms, 4 k-points): 14 s on 16 vCPUs (AMD EPYC).", "HSE06 DFPT permittivity and Born charges with their ground state (42 atoms, 4 k-points): 3.9 min on 32 vCPUs (AMD EPYC).", "r²SCAN DFPT permittivity and Born charges with their ground state (42 atoms, 4 k-points): 2.3 min on 16 vCPUs (Intel Xeon).", "r²SCAN DFPT permittivity and Born charges with their ground state (42 atoms, 3×3×3 k-mesh, further k-points of its own for the field's response): 16 s on 16 vCPUs (AMD EPYC).", "Together these used 2.8 vCPU-hours."]}}